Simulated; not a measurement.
{"formula": "Zr2Ti2Zn", "space_group": "C2/c", "property": "magnetic ground state among collinear orders", "method": {"name": "r²SCAN", "program": "dft", "known_error": "On metals with no moment on V to Ni or in an f shell in our tests, it told rightly whether a magnet has a net moment or is an antiferromagnet in 4 of 7, gave moments to 7 of 18 that have no magnetic order, and made weak magnets' moments several times too large. Its competing phases and elements may have used any of our builds. Put on one zero, their energies agreed within 0.13 meV per atom in nine of ten, but about one magnetic run in fifty ended in another state."}, "notes": ["The moments are spins alone, and a site's is that within a sphere whose radius is about 0.4 of its atom's shortest bond.", "r²SCAN can give a metal moments that are too large, or that the real one lacks, and can choose the wrong order."], "caution": "Some of these results are doubtful; see the notes after them.", "structure": {"cell": {"a": 10.082, "b": 5.391, "c": 7.455, "beta": 111.06}, "sites": [["Zr", "8f", 0.2186, 0.1066, 0.166], ["Ti", "8f", 0.0746, 0.3211, 0.4398], ["Zn", "4e", 0, 0.8265, 0.25]], "relaxed_in": "r²SCAN", "starting_structure": "a calculated one from the Alexandria database"}, "values": {"magnetic_order": "antiferromagnetic", "kind_of_order_is_decided_in_this_method": true, "net_moment_μB_per_formula_unit": 0.0, "site_moments_μB": {"Ti": [0.76, -0.76]}, "list_of_orders": [{"order": "the ground state's order (spins opposed in none of the Ti–Ti pairs at 2.68 Å, none at 2.84 Å and all at 3.36 Å)", "energy_meV_per_magnetic_atom": -12.4}, {"order": "parallel spins (0.5 μB on Ti)", "energy_meV_per_magnetic_atom": 0}, {"order": "spins opposed in all of the Ti–Ti pairs at 2.68 Å, none at 2.84 Å and all at 3.36 Å (0.5 μB on Ti)", "energy_meV_per_magnetic_atom": 1.6}, {"order": "spins opposed in all of the Ti–Ti pairs at 2.68 Å, none at 2.84 Å and none at 3.36 Å (0.5 μB on Ti)", "energy_meV_per_magnetic_atom": 2.5}]}, "ground_state": {"method": "r²SCAN", "program": "dft", "energy_above_hull_meV_per_atom": 54}, "notes_on_the_results": {"notes": ["By their coarse meshes of k-points, the list's energies can be several meV off.", "Spins are parallel out to 2.79 Å, and opposed in all of the Ti–Ti pairs at 3.41 Å and in none at 4.00 Å. The spins form alternating (102) layers, 1.5 Å apart.", "This is the lowest state found from 12 collinear starts. The list's distances and energies, per Ti, are from rougher runs with fewer k-points, on the structure relaxed from parallel spins. With the two compared states relaxed and with the full k-points, this state lies 14.7 meV per Ti below parallel spins. The list leaves out further states, from +27 up."]}}